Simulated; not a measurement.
{"fragment": "C", "formula": "C", "covered_by": "Si*, 24 in the cell, or 15.7 a nm²", "face": "TaSi₂(10-12)", "about": "Part of a network of reactions for the thermal atomic layer deposition of TaSi2 on itself. The slab was cut from the crystal at rev-vdW-DF2's lattice (a = 4.800, c = 6.586 Å), and is 7.6 Å thick, with its lowest 52% of atoms held and Si outermost. In rev-vdW-DF2 it had the lowest surface energy of 24 endings of 6 low-index faces that aren't polar, each in its smallest cell, at chemical potentials midway between those of the film's equilibria with its two neighbouring solids. In rev-vdW-DF2's tests of this slab with Cl, CO and an adatom, a finer k-mesh than the energies' moved an energy of adsorption by up to 0.009 eV (0.6%), a wider cell (where the site was the same) by 0.01 eV (0.7%), and more held layers by 0.06 eV (3.8%), where the percentages are of those energies' mean size.", "method": "Plane-wave PAW DFT in our DFT code. rev-vdW-DF2 made the structures and vibrations, from starts that learned potentials proposed, and r²SCAN+rVV10, optB88-vdW and RPBE are single points on those structures. optB88-vdW is close kin to rev-vdW-DF2, so their agreement shows little. RPBE has no dispersion, so it binds large fragments too weakly, to the slab and to each other. A star marks what is adsorbed. Energies are electronic, with no zero-point energy unless they say so. PET-MAD ran with D3 dispersion. The slab is Ta27Si60, with its lowest 45 atoms held, in a cell of 1.53 nm² by 25 Å, with a dipole correction. Its k-mesh is 2×2 shifted for structures and 3×3 shifted for energies, which are extrapolated from a Gaussian smearing of 0.2 eV. Each energy had a search for lower electronic states. rev-vdW-DF2's also tested for a magnet, and the other methods have spin only where it found one. In a bond or a structure the slab's atoms are marked (s) and the layer's (l), and z is from the slab's highest atom under the layer alone. Atoms count as bonded within 1.22 times the sum of their covalent radii plus 0.1 Å, and hollows of different stacking aren't told apart. Wavenumbers are with the slab held still, so by the reduced mass the stretch of a bond to one of its atoms is too low, by up to about half where that atom is much the lighter. The layer is held still too, so the stretch of a heavy atom's bond to one of its light atoms can be several times too low. The layer serves as the surface. Its atoms stay near their places in the lowest arrangement found in which all touch the slab, and none of the slab's moves by over about 1.8 Å. Each energy is taken against that layer alone. Whatever the equation names is added to the whole layer. Whether such a layer would form, or last at a process's temperature, isn't tested here.", "the_layer_alone_in_rev-vdW-DF2": {"copies_by_their_bonds": {"Si to 1 Si": 7, "Si to 1 Si and 1 Ta": 4, "Si to 2 Si and 1 Ta": 4, "Si to 3 Si and 1 Ta": 3, "no bond to the slab": 2, "Si to 1 Si and 2 Ta": 2, "Si to 3 Si and 2 Ta": 1, "Si to 2 Si and 2 Ta": 1}, "contacts_of_bonding_length_between_copies": {"Si–Si": 36}, "it_rebuilds_the_face": "It moves atoms of the slab by up to about 1.6 Å."}, "known_errors": ["Against 9 binding energies of H, O and small molecules on Ru, Rh and Ir, derived from measurements, the mean absolute error was 0.33 eV (29% of the mean size) in rev-vdW-DF2, 0.49 (43%) in r²SCAN+rVV10, 0.33 (29%) in optB88-vdW and 0.29 (25%) in RPBE. In rev-vdW-DF2, all of them were too strong. RPBE's error is mostly that of NH₃ and two alkanes, which it binds too weakly or not at all. In rev-vdW-DF2, 7 differences between them of over 0.2 eV (0.61 on average) were 25% off, and 100% had the right sign. So rev-vdW-DF2 missed our pass mark (0.2 eV and 25%, with differences under 50% off and 85% right in sign). Trends between faces are barely tested. No measured case had a halogen, a precursor or a large ligand, or was on Mo or a compound.", "That check is of clean faces. Among spectators only two values were checked, water's binding among O on Ru and CO's barrier to burning among O on Rh (with 0.44 of a layer, against the measured 0.5), and the mean absolute error was 0.18 eV (20% of the mean size) in rev-vdW-DF2, 0.33 (37%) in r²SCAN+rVV10, 0.18 (21%) in optB88-vdW and 0.27 (30%) in RPBE. These are too few for a pass.", "A lower arrangement may exist. A fragment that is no step's reactant has seldom had such a start.", "Of 161 random states and tops on covered faces, a search twice as long from another seed found one lower by over 0.1 eV for 29 (18%), by 1.12 eV at most, and only a higher one for 25. It found one for 1 of the 2 that had none.", "In 14 random cases with no spin in the narrower cells, VASP's r²SCAN+rVV10 gave the saddles' heights over their two ends within 0.008 eV of this program's on average (1.0% of their mean size), and 0.04 eV at worst."], "search": "The learned potential PET-MAD relaxed 32 starts. Another learned potential relaxed the lowest again, with more starts. DFT relaxed 4 of the proposed structures.", "reaction": "CH4(g) → C* + 2 H2(g)", "its_energy_eV": {"covered": {"rev-vdW-DF2": 1.95, "r²SCAN+rVV10": 1.95, "optB88-vdW": 1.94, "RPBE": 2.34, "range": "0.40 eV, 20% of their mean size (0.01 eV without RPBE)", "signs": "agree"}, "clean": {"rev-vdW-DF2": 1.87, "r²SCAN+rVV10": 2.09, "optB88-vdW": 1.81, "RPBE": 2.26}}, "rise_from_the_clean_face_eV": {"rev-vdW-DF2": 0.09, "r²SCAN+rVV10": -0.13, "optB88-vdW": 0.14, "RPBE": 0.08, "range": "0.27 eV, 245% of their mean size (0.27 eV without RPBE)", "signs": "differ"}, "in_rev-vdW-DF2": {"bonded": "C to 3 Si", "bonded_on_the_clean_face": "C to 1 Si and 2 Ta", "bonds_to_the_slab_Å": {"C1–Si(l)": [1.82, 1.82, 1.85]}, "bader_charge_e": -2.37, "work_function_eV": {"the_layer_alone": 4.69, "with_it": 4.76}, "wavenumbers_cm-1": "357 691 747", "structure_Å": "C1 0.00 0.00 1.78; Si(l) 1.31 -0.73 0.68; Si(l) -0.03 1.81 1.56; Si(l) -1.66 -0.74 1.76"}, "doubts": ["Some of these results are doubtful; see the notes after them."], "notes_on_the_results": {"doubts": ["C* moves distant atoms of the slab or the layer by up to 0.73 Å, so its energy may include a change of the face itself.", "In rev-vdW-DF2 1 of 4 starts of C* didn't stay as they were. The lowest of those moved an atom of the surface by 1.7 Å, 0.53 eV below the given state, which may be short-lived.", "C* on the clean face moves an atom of the slab by 0.83 Å, so it doesn't simply lie on the face as that was cut.", "The layer itself may not last. In rev-vdW-DF2 a structure of it in which a copy rose out of contact with the slab lay 0.34 eV lower, and was set aside."]}, "run_times": ["a search for a fragment's layers with the learned potential PET-MAD (120 atoms): 3,167 s on 16 vCPUs (AMD EPYC).", "anneals by molecular dynamics, and relaxations with a learned potential, and not DFT (111 atoms): 125 s on one shared H100.", "relaxations with a learned potential, and not DFT, 2 runs (111 to 112 atoms): 2 to 8 s each on one shared H100.", "rev-vdW-DF2 relaxation of a slab in our DFT code, 9 runs (111 to 112 atoms): 98 to 303 s each on 16 vCPUs (AMD EPYC, Intel Xeon).", "rev-vdW-DF2 single point on a slab in our DFT code, with a search for lower electronic states, 4 runs (111 to 112 atoms): 102 to 992 s each on 16 vCPUs (AMD EPYC, Intel Xeon).", "a search for a fragment's poses with the learned potential PET-MAD (112 atoms): 200 s on 16 vCPUs (AMD EPYC).", "r²SCAN+rVV10 single point on a slab in our DFT code, with a search for lower electronic states, 2 runs (111 to 112 atoms): 198 to 311 s each on 16 vCPUs (AMD EPYC).", "optB88-vdW single point on a slab in our DFT code, with a search for lower electronic states, 2 runs (111 to 112 atoms): 78 to 98 s each on 16 vCPUs (AMD EPYC).", "RPBE single point on a slab in our DFT code, with a search for lower electronic states, 2 runs (111 to 112 atoms): 67 to 93 s each on 16 vCPUs (AMD EPYC, Intel Xeon).", "rev-vdW-DF2 force constants of an adsorbate by finite differences in our DFT code (112 atoms): 499 s on 16 vCPUs (Intel Xeon)."]}